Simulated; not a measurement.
{"formula": "C5H7ClN2O3S", "space_group": "P2_1/c", "property": "relaxed structure and formation energy", "method": {"name": "r²SCAN+rVV10", "program": "dft", "known_error": "On molecular and organic crystals with hydrogen in our tests, none with a Hubbard U, it put 14 formation energies 0.1 eV per atom below their measured enthalpies, and made volumes 5% too small, on average. Its competing phases and elements may have used any of our builds. Put on one zero, their energies agreed within 0.13 meV per atom in nine of ten, but about one magnetic run in fifty ended in another state."}, "notes": ["The hull is built from a list of measured and predicted phases of these elements, in the same method. Most of those were relaxed by a learned potential and then loosely by DFT, which in a few left the potential's cell as it was.", "The formation energy leaves out zero-point energy, which matters with so much hydrogen, and in our tests those of compounds rich in N–H bonds lay 0.06 to 0.19 eV per atom below their measured enthalpies.", "The cohesive energy is relative to free atoms, and not to free molecules.", "An organic compound can lie far above the hull and still keep, since its bonds change only over high barriers.", "The groups are judged by their atoms' distances, and leave out bonds to metals.", "A label such as C1 counts that element's sites, in the structure's order.", "The formation energy is relative to graphite, H₂ molecules, O₂ molecules, N₂ molecules, orthorhombic S₈ and Cl₂ molecules.", "Our list of phases has no other structure of this formula, so none was compared.", "In a crystal of molecules, the gap in r²SCAN+rVV10 was typically 35 to 45% narrower than by G₀W₀ in our tests."], "values": {"formation_energy_eV_per_atom": -0.443, "energy_above_hull_meV_per_atom": 218, "cohesive_energy_eV_per_atom": 4.52, "band_gap_eV": 4.14, "gap_is_direct": true, "least_direct_gap_eV": 4.14, "density_g_per_cm3": 1.72, "volume_Å3_per_atom": 10.73, "magnetic_order": "none", "covalent_groups_of_non_metals_per_formula_unit": {"C5H3ClNO3S": 1, "NH4": 1}, "dimensions_of_bonding": 0, "is_polar": false, "nearest_neighbours_Å": {"H–N": 1.02, "C–H": 1.08, "C–N": 1.33, "C–C": 1.39, "O–S": 1.45, "C–Cl": 1.72}, "neighbours": {"C1 and C5": "1 H at 1.08 to 1.09 Å, 1 N at 1.33 to 1.34 Å and 1 C at 1.39 Å (N–C–C 123 to 124°)", "C2": "2 C at 1.39 and 1.40 Å (120° apart) and 1 Cl at 1.72 Å", "C3": "1 H at 1.08 Å and 2 C at 1.39 Å (C–C–C 118°)", "C4": "2 C at 1.39 and 1.40 Å (117° apart) and 1 S at 1.78 Å", "H1, H2 and H3": "1 C at 1.08 to 1.09 Å", "H4": "1 N at 1.04 Å, facing 1 N at 1.86 Å (N–H···N 167°)", "H5, H6 and H7": "1 N at 1.02 to 1.03 Å, facing 1 O at 1.82 to 1.93 Å (N–H···O 152 to 177°)", "O1, O2 and O3": "1 S at 1.45 to 1.47 Å", "N1": "2 C at 1.33 and 1.34 Å (118° apart)", "N2": "4 H (1 at 1.02, 2 at 1.03 and 1 at 1.04 Å)", "S": "3 O (1 at 1.45, 1 at 1.46 and 1 at 1.47 Å) and 1 C at 1.78 Å", "Cl": "1 C at 1.72 Å"}, "lowest_mixture_of_other_formulas": [{"formula": "NH4Cl", "space_group": "P-43m", "share_of_atoms": 0.316, "formation_energy_eV_per_atom": -0.706, "structure_is_from": "the Materials Project"}, {"formula": "NH4HCO3", "space_group": "Pccn", "share_of_atoms": 0.263, "formation_energy_eV_per_atom": -0.965, "structure_is_from": "the Materials Project"}, {"formula": "C", "share_of_atoms": 0.184}, {"formula": "C3H3O3N3", "space_group": "C2/c", "share_of_atoms": 0.105, "formation_energy_eV_per_atom": -0.711, "structure_is_from": "the Materials Project"}, {"formula": "CO2", "space_group": "Pa-3", "share_of_atoms": 0.079, "formation_energy_eV_per_atom": -1.384, "structure_is_from": "the Materials Project"}, {"formula": "S", "share_of_atoms": 0.053}], "energy_above_that_mixture_meV_per_atom": 218}, "measured": ["Measured at an unlisted temperature: a = 8.350 Å, b = 7.668 Å, c = 13.316 Å and β = 97.62° (Li et al., Acta Crystallographica E, 2006; COD 2208662). The relaxed volume is 3.5% smaller. In the measured cell, the relaxed fractional coordinates put every atom but H within 0.07 Å of its measured place, and every H within 0.34 Å. A measured place of H is often rough, above all where it was found with X-rays, which hardly see H and put it too near the atom that it is bonded to.", "Measured: volume 11.12 Å³/atom (293 K, diffraction)."], "structure": {"cell": {"a": 8.317, "b": 7.552, "c": 13.104, "beta": 97.87}, "sites": [["C", "4e", 0.01, 0.2417, 0.0218], ["C", "4e", 0.0626, 0.0936, 0.1835], ["C", "4e", 0.1005, 0.5492, 0.3267], ["C", "4e", 0.121, 0.1923, 0.1064], ["C", "4e", 0.2001, 0.604, 0.4145], ["H", "4e", 0.0525, 0.1819, 0.4606], ["H", "4e", 0.1503, 0.0267, 0.7683], ["H", "4e", 0.3283, 0.5706, 0.4248], ["H", "4e", 0.3235, 0.7473, 0.087], ["H", "4e", 0.4188, 0.5848, 0.1606], ["H", "4e", 0.4799, 0.7048, 0.682], ["H", "4e", 0.4842, 0.191, 0.4252], ["O", "4e", 0.3373, 0.1522, 0.5148], ["O", "4e", 0.3665, 0.1353, 0.7012], ["O", "4e", 0.4194, 0.0854, 0.1187], ["N", "4e", 0.1468, 0.6985, 0.4894], ["N", "4e", 0.4342, 0.7057, 0.1268], ["S", "4e", 0.3294, 0.2497, 0.6101], ["Cl", "4e", 0.1871, 0.0248, 0.2924]], "relaxed_in": "r²SCAN+rVV10", "before_relaxation": {"source": "a measured one from the Crystallography Open Database", "space_group": "P2_1/c", "cell": {"a": 8.35, "b": 7.668, "c": 13.316, "beta": 97.62}, "sites": [["C", "4e", 0.0127, 0.2436, 0.0238], ["C", "4e", 0.0612, 0.0983, 0.1816], ["C", "4e", 0.1005, 0.5567, 0.3288], ["C", "4e", 0.1214, 0.1932, 0.1065], ["C", "4e", 0.1974, 0.6121, 0.4139], ["H", "4e", 0.053, 0.198, 0.4707], ["H", "4e", 0.146, 0.007, 0.7818], ["H", "4e", 0.303, 0.59, 0.4189], ["H", "4e", 0.343, 0.749, 0.1027], ["H", "4e", 0.429, 0.627, 0.1605], ["H", "4e", 0.471, 0.71, 0.6694], ["H", "4e", 0.486, 0.201, 0.4151], ["O", "4e", 0.3391, 0.1594, 0.5163], ["O", "4e", 0.3635, 0.1346, 0.6976], ["O", "4e", 0.4182, 0.0896, 0.1219], ["N", "4e", 0.1444, 0.7043, 0.4879], ["N", "4e", 0.437, 0.7099, 0.1278], ["S", "4e", 0.329, 0.2497, 0.6106], ["Cl", "4e", 0.1826, 0.0293, 0.2894]]}}, "notes_on_the_results": {"notes": ["DFT reaches this structure both by itself and after a learned potential has taken the relaxation's first steps. No distortion of lower symmetry was looked for, except any that an order of spins or orbitals brings, so the crystal may be unstable against one.", "The strongest bonds, judged by their lengths, form separate C₅H₃O₃NSCl and NH₄ groups, and the shortest contact between those is H–O at 1.82 Å. Between atoms other than H it is O–N at 2.84 Å.", "The relaxed crystal is itself among the listed phases, and the Materials Project or the COD lists a sample in its space group.", "No moments survive from a start with parallel spins.", "The band gap is direct, at the zone-boundary point k = (0.5, 0, 0). Here k is in the reciprocal axes of the conventional cell."]}, "run_times": {"relaxation_and_ground_state": ["The learned potential PET-MAD, first guess at the structure, which DFT may not use (76 atoms): 29 s on 4 vCPUs (AMD EPYC).", "r²SCAN+rVV10 single point, 2 runs (76 atoms, 12 k-points, spin-polarised): 9 to 10 s each on 16 vCPUs (AMD EPYC).", "r²SCAN+rVV10 relaxation, 4 runs (76 atoms): from 10 s (8 k-points, 4 steps) to 27 s (48 k-points, 2 steps) on 16 vCPUs (AMD EPYC), summing to 72 s.", "r²SCAN+rVV10 single point with band energies, 2 runs (76 atoms, 12 k-points): 6 s (bands at 6 k-points) and 20 s (bands at 59 k-points) on 16 vCPUs (AMD EPYC).", "Together these used 33 vCPU-minutes."]}}